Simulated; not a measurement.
{"formula": "Sr2RhPdAl6", "space_group": "R-3m", "property": "orbital make-up of the electronic states", "method": {"name": "r²SCAN, with Löwdin's projections of the states", "program": "our DFT code", "known_error": "In our tests on 61 crystals, our DFT code and VASP agreed within 0.05 eV on a centre and 1 point on a share nine times in ten, but another choice of orbitals often changes a share by 10 to 60% of itself, and typically moves a centre by 0.1 eV, or by 0.3 for an early metal's d and 0.7 for a metal's p."}, "notes": ["Our DFT code projects the states on free atoms' orbitals, made orthogonal by Löwdin's method, and our own script averages over energy, so counts and shares are approximate.", "A shell's centre is the mean energy of the middle 80% of its filled states, over all its element's atoms, and its marks are the means around their 10% and 90% points. Its count includes its share of the bonds, so a formally empty shell has one too.", "Energies are from the Fermi level, and states are counted down to −12 eV, or −17 for Al 3p. A shell may have gaps between its marks, so its centre is a mean and needn't be a level. Weight in a distant band can pull a mark far out, and the centre too.", "Densities of states are of both spins, and are converged to about 5%, except beside narrow peaks and in dips. Those at the Fermi level are averaged over about 0.1 eV, so beside a steep edge they take in its tail.", "The rest of the states lies in shells that aren't named, such as most elements' outer s, or in no orbital, as between the atoms. Most metals' empty p shells aren't projected on, so their neighbours' counts and shares take in part of that weight.", "The empty d shell of Sr is projected on for the shares, and not for the counts.", "The d shell of Sr is wide enough to take in part of the neighbours' states, so its weight at the Fermi level can be too high."], "values": {"filled_shells": {"Rh 4d": {"electrons_per_atom": 8.6, "centre_eV": -3.31, "lower_mark_eV": -4.8, "upper_mark_eV": -1.5}, "Pd 4d": {"electrons_per_atom": 9.4, "centre_eV": -3.94, "lower_mark_eV": -5.3, "upper_mark_eV": -2.7}, "Al 3p": {"electrons_per_atom": 2.3, "centre_eV": -2.88, "lower_mark_eV": -6.6, "upper_mark_eV": -0.5}}, "states_at_the_fermi_level_per_eV_per_atom": 0.4, "mean_states_per_eV_per_atom_in_ranges_from_the_fermi_level": {"−1.5 to 0 eV": 0.45, "−0.3 to 0 eV": 0.42, "0 to 0.3 eV": 0.32, "0 to 1.5 eV": 0.28}, "shares_at_the_fermi_level_percent": {"Al 3p": 56, "Sr 4d": 18, "Rh 4d": 11, "Pd 4d": 2, "the rest": 14}, "states_at_the_fermi_level_per_eV_per_atom_of_its_element": {"Sr 4d": 0.36, "Rh 4d": 0.43, "Pd 4d": 0.093, "Al 3p": 0.37}}, "structure": {"cell": {"a": 6.59, "c": 17.18}, "sites": [["Sr", "6c", 0, 0, 0.2051], ["Rh", "3a", 0, 0, 0], ["Pd", "3b", 0, 0, 0.5], ["Al", "18h", 0.1362, 0.8638, 0.6159]], "relaxed_in": "r²SCAN", "starting_structure": "a calculated one from the Alexandria database"}, "ground_state": {"method": "r²SCAN", "program": "our DFT code", "energy_above_hull_meV_per_atom": 60, "magnetic_order": "none"}, "notes_on_the_results": {"notes": ["Within 1.5 eV of the Fermi level the density of states, per eV and atom and averaged over about 0.1 eV, is highest (0.73) at the upper end of that range. Within 1.5 eV of the Fermi level it is lowest (0.18) at +1.10 eV."]}, "run_times": {"this_property": ["Our DFT code, r²SCAN single point with density of states, 2 runs (10 atoms, 7×7×7 k-mesh, 12×12×12 k-mesh for the density of states): 14 to 16 s each on 16 vCPUs (AMD EPYC).", "Of these, the runs added for the analysis of the shells (methods run: r²SCAN) used 3.7 vCPU-minutes.", "Of these, the runs added for the analysis of the Fermi level (methods run: r²SCAN) used 4.3 vCPU-minutes.", "A calculation may also rest on runs that weren't added for it."]}}